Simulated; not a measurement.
{"formula": "BaYAuTe3", "space_group": "Pnma", "property": "effective masses", "method": {"name": "r²SCAN+rVV10 without spin–orbit coupling or phonons, as the bare bands' conductivity masses, averaged over each edge's carriers at 300 K", "program": "The DFT code and BoltzTraP2 26.3.1", "known_error": "In our tests against HSE06 with spin–orbit coupling, r²SCAN's mean masses were 8% off for the electrons of 12 semiconductors and 13% off for the holes of nine, which were mostly too light."}, "notes": ["A carrier's mass is the harmonic mean over directions.", "The distance to the next band is the least at one k-point, among the states within 0.1 eV of the edge.", "Spin–orbit coupling on its heavy atoms can change the masses markedly.", "The remaining notes are on the crystal's structure and ground state.", "Without spin–orbit coupling, a narrow gap in r²SCAN+rVV10 of a compound of Sb, Te, Hg or Tl can be too wide as well as too narrow.", "With spin–orbit coupling a gap in r²SCAN+rVV10 is usually too narrow, so it needn't be nearer the real one than the gap without."], "caution": "The crystal's structure or ground state is in some doubt; see the notes after the results.", "structure": {"cell": {"a": 11.465, "b": 4.448, "c": 14.9}, "sites": [["Ba", "4c", 0.234, 0.25, 0.0078], ["Y", "4c", 0.4791, 0.25, 0.2468], ["Au", "4c", 0.248, 0.25, 0.7155], ["Te", "4c", 0.061, 0.25, 0.604], ["Te", "4c", 0.2324, 0.25, 0.329], ["Te", "4c", 0.4577, 0.25, 0.6156]], "relaxed_in": "r²SCAN+rVV10", "starting_structure": "a calculated one from the Open Quantum Materials Database"}, "values": {"electron_mass_mₑ": 0.7, "electron_masses_by_direction_mₑ": {"along b": 0.34, "along a": 1.4, "along c": 1.6}, "electron_density_of_states_mass_mₑ": 1.0, "effective_density_of_conduction_states_at_300_K_per_cm3": 2.7e+19, "conduction_bottom_at": "Γ", "distance_to_the_next_conduction_band_eV": 0.0, "hole_mass_mₑ": 0.38, "hole_masses_by_direction_mₑ": {"along b": 0.18, "along a": 0.72, "along c": 0.95}, "hole_density_of_states_mass_mₑ": 0.46, "effective_density_of_valence_states_at_300_K_per_cm3": 7.9e+18, "valence_top_at": "Γ", "distance_to_the_next_valence_band_eV": 0.12}, "ground_state": {"method": "r²SCAN+rVV10", "program": "dft", "energy_above_hull_meV_per_atom": 0, "magnetic_order": "none"}, "notes_on_the_results": {"notes": ["The remaining notes are on the crystal's structure and ground state.", "The ground state's band edges weren't searched for again with spin–orbit coupling, so its gap with that may be too wide."]}, "run_times": {"this_property": ["r²SCAN+rVV10 single point with band energies, 6 runs (24 atoms, 40 k-points): from 29 s (bands at 22 k-points) to 3.2 min (bands at 320 k-points) on 16 vCPUs (Intel Xeon), summing to 12 min.", "BoltzTraP2, band interpolation and Boltzmann transport (24 atoms, 9 bands, 454 irreducible k-points): 8 s on 4 vCPUs (AMD EPYC).", "Together these used 3.1 vCPU-hours."]}}